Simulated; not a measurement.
{"formula": "GdAlO3", "space_group": "Pnma", "property": "lattice thermal conductivity", "of": {"temperature_K": 300}, "method": {"name": "the phonons' Boltzmann equation with three-phonon, four-phonon and isotope scattering but none by spins, and wave-like tunnelling between branches, on forces from r²SCAN", "program": "The DFT code, phono3py 4.13 and FourPhonon 1.3, with our own scripts for the force constants", "known_error": "In our test of r²SCAN near 300 K on 44 crystals that are bonded in three dimensions, it lay typically 13% above single crystals' measured values and 50% above polycrystals', and one in ten was off by a factor of 2. None of those was a metal or a magnet, or held hydrogen."}, "notes": ["The conductivity is a mean over directions, for the perfect lattice as it is at 0 K, whether or not that survives to this temperature.", "The force constants were fitted to the forces in 70 randomly displaced supercells, with Born charges found by perturbation theory with PBEsol, on the crystal as relaxed in that.", "The forces are those of its antiferromagnetic order at 0 K. Heat that the spins carry is left out, and so is their scattering of phonons. In our test at 300 K, MnF₂, MnO and MnTe, and NiO and Fe₂O₃ with a U, came out at 0.7 to 1.4 times their measured conductivities, but Cr₂O₃ at 3.4 times.", "The strongest bonds set the cubic forces' share, which says little of a loosely held atom.", "The carriers' medians are weighted by the heat that each mode carries, and that of the free path needn't be the product of the other two. These medians follow whichever modes still carry the heat, so more scattering can raise them.", "Branches are counted from the lowest at each wavevector.", "The phonons' mesh has 315 wavevectors, and a listed mode's share of the heat is that of all its equivalent wavevectors together. The modes nearest Γ also stand for the longer waves that the mesh misses, so their shares, and those of the lowest frequencies, depend on the mesh.", "Tunnelling between branches is in the conductivity, and is left out of the shares of the heat and of the medians. Tunnelling isn't calculated again for any figure in grains, with one isotope or without four-phonon scattering.", "The grains' walls are taken to scatter every phonon.", "The heat capacity and the diffusivity too are the vibrations' alone.", "Wavevectors q are in the reciprocal axes of the conventional cell.", "The remaining notes are on the crystal's structure and ground state.", "The gap in r²SCAN is typically 20 to 30% too narrow, by our tests.", "r²SCAN can choose the wrong magnetic order, or give one to a crystal that really has none."], "structure": {"cell": {"a": 5.307, "b": 7.444, "c": 5.247}, "sites": [["Gd", "4c", 0.0397, 0.25, 0.491], ["Al", "4a", 0, 0, 0], ["O", "4c", 0.4849, 0.25, 0.5742], ["O", "8d", 0.2147, 0.5394, 0.7152]], "relaxed_in": "r²SCAN", "starting_structure": "a measured one from the Crystallography Open Database"}, "values": {"conductivity_W_per_m_K": 9.9, "conductivity_by_axis_W_per_m_K": {"a": 8.7, "b": 9.9, "c": 11}, "isotopically_pure_conductivity_W_per_m_K": 9.9, "conductivity_in_100_nm_grains_W_per_m_K": 5.7, "lattice_thermal_diffusivity_mm2_per_s": 3.4, "isochoric_heat_capacity_MJ_per_m3_K": 2.94, "heat_carriers": {"median_free_path_nm": 83, "median_speed_km_per_s": 3.3, "median_lifetime_ps": 22, "percent_of_heat_capacity_that_carries_half_the_heat": 0.47}, "frequency_below_which_heat_is_carried_cm-1": {"50%": 68, "90%": 362}, "percent_of_heat_by_frequency_cm-1": {"0 to 50": 27, "50 to 100": 48, "100 to 150": 5, "150 to 200": 0, "200 to 250": 1, "250 to 300": 4, "300 to 350": 3, "350 to 400": 2, "400 to 450": 2, "450 to 500": 2, "over 500": 4}, "percent_of_heat_by_branch": {"1": 21, "2": 30, "3": 24, "4": 1, "5": 1, "6": 1, "7 to 60": 22}, "modes_that_carry_the_most_heat": [{"branch": 3, "at": "q = (0, 0, 1/9)", "equivalent_wavevectors": 2, "frequency_cm-1": 50, "speed_km_per_s": 6.7, "lifetime_ps": 84, "percent_of_heat": 7.4}, {"branch": 3, "at": "q = (0, 1/5, 1/9)", "equivalent_wavevectors": 4, "frequency_cm-1": 79, "speed_km_per_s": 6.0, "lifetime_ps": 26, "percent_of_heat": 4.1}, {"branch": 2, "at": "q = (1/7, 0, 0)", "equivalent_wavevectors": 2, "frequency_cm-1": 41, "speed_km_per_s": 4.2, "lifetime_ps": 79, "percent_of_heat": 4.0}, {"branch": 3, "at": "q = (0, 1/5, 0)", "equivalent_wavevectors": 2, "frequency_cm-1": 59, "speed_km_per_s": 6.2, "lifetime_ps": 32, "percent_of_heat": 3.3}, {"branch": 2, "at": "q = (1/7, 0, 1/9)", "equivalent_wavevectors": 4, "frequency_cm-1": 50, "speed_km_per_s": 3.9, "lifetime_ps": 50, "percent_of_heat": 3.3}, {"branch": 2, "at": "q = (0, 0, 1/9)", "equivalent_wavevectors": 2, "frequency_cm-1": 31, "speed_km_per_s": 4.2, "lifetime_ps": 91, "percent_of_heat": 3.2}, {"branch": 3, "at": "q = (1/7, 0, 1/9)", "equivalent_wavevectors": 4, "frequency_cm-1": 71, "speed_km_per_s": 5.5, "lifetime_ps": 21, "percent_of_heat": 2.8}, {"branch": 2, "at": "q = (1/7, 1/5, 1/9)", "equivalent_wavevectors": 8, "frequency_cm-1": 55, "speed_km_per_s": 3.2, "lifetime_ps": 34, "percent_of_heat": 2.7}], "heat_capacity_weighted_anharmonic_linewidth_percent_of_frequency": 1.8, "cubic_forces_at_classical_thermal_displacements_percent_of_harmonic": 12, "four_phonon_percent_of_heat_carrying_phonons_scattering": 5, "tunnelling_percent_of_conductivity": 7}, "ground_state": {"method": "r²SCAN", "program": "dft", "energy_above_hull_meV_per_atom": 0, "magnetic_order": "antiferromagnetic"}, "notes_on_the_results": {"notes": ["The conductivity would be 5% higher without four-phonon scattering, and unchanged in the relaxation-time approximation.", "Our own correction for the longest sound waves, which phono3py's mesh samples poorly, gives 17% of the conductivity.", "A separate calculation of its harmonic spectrum, by frozen waves, found no imaginary mode at its own wavevectors."]}, "run_times": {"this_property": ["Drawing of randomly displaced supercells: 2 s on 4 vCPUs (AMD EPYC).", "r²SCAN single point, 74 runs (spin-polarised): from 40 s (60 atoms, 2×2×2 k-mesh) to 11 min (100 atoms, 4 k-points) on 16 vCPUs, summing to 2.5 h.", "PBEsol single point, 2 runs (20 atoms, spin-polarised): 57 s (54 k-points) and 2.0 min (200 k-points) on 4 vCPUs (Intel Xeon).", "PBEsol relaxation (20 atoms, 54 k-points, spin-polarised, 7 steps): 70 s on 16 vCPUs (Intel Xeon).", "PBEsol single point with band energies, 3 runs (20 atoms, 200 k-points, spin-polarised): from 23 s (bands at 21 k-points) to 51 s (bands at 81 k-points) on 16 vCPUs, summing to 1.9 min.", "PBEsol DFPT permittivity and Born charges with their ground state (20 atoms, 54 k-points, 96-point k-mesh for the field's response in a reduced basis, spin-polarised): 1.9 min on 16 vCPUs (AMD EPYC).", "phono3py and FourPhonon, phonon Boltzmann transport with three-phonon scattering and randomly sampled four-phonon processes, after a fit of force constants to given forces (20 atoms, 315 three-phonon q-points): 6.2 min on 16 vCPUs (AMD EPYC).", "Together these used 44 vCPU-hours."]}}